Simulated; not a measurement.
{"material": "amorphous SiO₂/largely crystalline HfO₂ with an oxide layer of 50% Ce and 50% Yb, at 3.6×10¹⁴ cations/cm²", "family": "thinner and thicker dipole layers between amorphous silica and largely crystalline hafnia", "design": {"dopant": "Ce", "codopant": "Yb", "share": 50, "cations": 4}, "added_cations_1e14_per_cm2": {"Ce": 1.81, "Yb": 1.81}, "method": "Learned potentials made this structure. NEP89 quenched the two films, and PET-MAD relaxed them, and then, with every mass set to 25 u, melted the middle of the stack at 5000 K, held it at 3200 K for 4.5 ps, cooled it to 1400 K in 9 ps and then to 100 K, and relaxed it. r²SCAN in VASP at 420 eV (PAW, Γ point, dipole correction) then relaxed it for up to 12 steps, towards 0.12 eV/Å. Atoms tagged 0 stayed where the potentials put them, and those tagged 2 moved as one body. A threshold shift is the vacuum step of a blank, which is the same stack with a layer of HfO₂, less this stack's. The learned potential is poor for open 4f shells, so it melted Lu in place of Yb, and only the DFT relaxation tells the two apart. There Yb is trivalent, with its 4f electrons held in the core, so their levels are left out of the gap. Our DFT code has no PAW file of Eu, Gd or Yb with 4f in the core, so VASP calculated these cells. The undoped ones are our DFT code's. The blank's layer has as many cations as this one. What HSE06 adds to the blank is taken from a blank with eight. No cell was tested for whether bonds still join the silica to the hafnia.", "check_against_measurements": "At this dose the method failed its check. With La, Al and Y, mean shifts from the blank were 0.165 V off, where predicting no shift gives 0.166, though the three came out in the measured order. From the stack with no layer, which wasn't the check's zero, they were 0.05 V off. The measured values were interpolated or scaled from other doses, and the other elements and quantities are unchecked at this one. No measured shift was compared for Ce. No measured shift was compared for Yb.", "limits": "There is no silicon channel, gate metal or fixed charge, and the layer was put at the interface by hand. The potentials have no explicit long-range electrostatics. PET-MAD's energies favour large dipoles more than r²SCAN's do, so it probably exaggerates differences between layers. The slab's free faces can set its gap. The melt's height is fixed by an assumed volume for each oxide, which the added thickness mostly repeats.", "note": "This is one small glass. Its step scatters from glass to glass by 0.6 to 1.2 V, depending on the layer, so only the mean of many is a prediction. A state's shares are of its weight inside VASP's PAW spheres, and another division would give other shares.", "zero_of_the_shifts": "The blank only adds HfO₂ to HfO₂, which should shift nothing, yet its vacuum step lies 0.21 ± 0.05 V from that of the stack with no layer, for an unknown cause. So the zero of these shifts is unsure by about that much, and those from the blank were mostly more negative than the measured ones.", "threshold_shift_of_all_cells_V": {"mean": -0.228, "standard_error": 0.074, "cells": 122, "mean_from_the_stack_with_no_layer": -0.015}, "r2SCAN": {"vacuum_step_hafnia_less_silica_eV": -1.018, "slab_gap_eV": 1.387, "highest_filled_state_shares": {"Si": 0.0, "O": 0.91, "Hf": 0.09, "Yb": 0.0, "Ce": 0.0}, "lowest_empty_state_shares": {"Si": 0.0, "O": 0.01, "Hf": 0.0, "Yb": 0.0, "Ce": 0.98}, "threshold_shift_V": -0.806, "largest_force_left_eV_per_angstrom": 0.306, "dopants": {"Ce": {"effective_coordination_number": 4.21, "oxygen_bond_angstrom": 2.161, "share_of_its_oxygens_on_Si": 0.64, "share_of_its_oxygens_on_Hf": 0.45}, "Yb": {"effective_coordination_number": 4.72, "oxygen_bond_angstrom": 2.169, "share_of_its_oxygens_on_Si": 0.64, "share_of_its_oxygens_on_Hf": 0.36}}, "Si_O_Si_bridges": 40, "oxygens_on_one_Si": 16, "O_O_bonds": 0}, "structure_from_the_learned_potentials": {"cell_angstrom": [10.5, 10.5, 28.0], "elements": "Si O Si O O O O O O Si O O Si O O O Si O O O Si O O O Si O O O O O Si O Si Si Si Si Si Si O O O O O Si Si O O O Si O O Si O Si Si O O Si O Si O O O O Si O O O O O Si O O Hf O O O O O O O O Hf Hf O Hf O O Hf O O O O O O O O O Hf Hf Hf Hf Hf Hf Hf O Hf O O O O O Hf Hf Hf Hf O O O Hf O O O Hf O O O Hf O O O O O Hf Hf O O O O Hf O Hf O O O O Yb O O Yb Ce O Ce O O", "tags": "00101001100001000111111100000101000011100011011011010110011001000110111021122122111211212121211222121211122111121121221122221122221212211212122111111111111", "positions_angstrom": [[4.132, 8.754, 5.942], [2.688, 8.373, 5.24], [1.727, 0.093, 11.816], [7.721, 10.191, 6.303], [8.444, 7.12, 12.64], [3.812, 10.216, 6.55], [1.936, 1.716, 6.061], [3.436, 2.922, 12.834], [3.359, 0.163, 11.772], [5.612, 3.394, 6.654], [0.353, 2.418, 8.15], [10.269, 0.332, 6.657], [8.254, 7.881, 8.478], [9.436, 2.783, 10.366], [8.756, 3.938, 7.913], [3.432, 5.638, 8.36], [9.342, 2.672, 8.744], [0.313, 3.815, 15.71], [9.557, 5.538, 10.86], [4.432, 2.788, 10.448], [0.656, 5.51, 10.906], [4.369, 5.195, 11.578], [7.988, 4.491, 14.095], [1.242, 6.065, 9.534], [0.407, 1.832, 6.612], [3.043, 1.366, 8.33], [9.001, 9.326, 8.46], [4.945, 4.82, 6.231], [0.233, 7.231, 5.562], [1.278, 9.15, 11.186], [9.237, 6.753, 6.0], [3.117, 7.711, 10.243], [8.638, 3.799, 6.286], [2.546, 6.866, 8.985], [3.883, 5.871, 6.805], [1.753, 7.31, 6.088], [2.184, 7.88, 11.659], [0.144, 2.7, 11.486], [5.48, 0.735, 9.111], [9.83, 2.774, 5.785], [2.514, 5.866, 5.91], [5.71, 3.415, 8.258], [10.436, 6.851, 14.83], [1.739, 0.064, 14.778], [7.04, 8.724, 6.084], [5.877, 5.904, 13.552], [1.095, 0.015, 13.31], [8.46, 1.379, 8.266], [4.486, 3.603, 11.825], [0.987, 1.358, 11.133], [4.424, 7.41, 6.83], [8.271, 6.438, 11.213], [5.634, 8.903, 5.28], [6.364, 4.396, 13.971], [7.599, 10.455, 15.316], [9.16, 6.843, 7.623], [8.917, 5.226, 5.573], [4.694, 2.12, 8.998], [5.499, 7.706, 11.531], [3.354, 1.25, 6.762], [6.888, 8.104, 7.606], [8.026, 7.507, 10.002], [7.098, 3.296, 5.989], [4.581, 2.198, 6.25], [8.854, 0.055, 7.416], [3.135, 0.871, 14.64], [6.069, 0.211, 14.924], [1.863, 7.658, 7.707], [6.932, 5.513, 11.206], [1.124, 3.999, 11.218], [5.633, 6.19, 11.941], [8.114, 7.74, 5.338], [9.102, 1.504, 22.705], [4.284, 10.272, 18.706], [7.834, 5.02, 19.009], [6.292, 1.502, 22.756], [9.102, 5.006, 22.703], [7.944, 6.465, 16.61], [1.362, 3.253, 20.944], [3.858, 8.502, 22.706], [5.092, 8.508, 18.563], [10.32, 5.427, 18.172], [8.583, 7.148, 14.624], [10.397, 10.251, 22.332], [8.21, 3.499, 16.748], [4.105, 3.116, 18.675], [3.853, 1.509, 22.701], [5.1, 6.453, 16.796], [7.73, 1.504, 21.233], [6.052, 0.08, 11.958], [3.894, 6.752, 20.747], [2.868, 10.339, 17.298], [9.108, 8.505, 22.706], [5.234, 1.516, 18.455], [8.45, 1.245, 14.757], [3.85, 5.006, 22.707], [6.292, 5.002, 22.757], [3.887, 3.26, 20.747], [6.475, 5.06, 17.003], [5.147, 6.753, 22.332], [4.055, 6.794, 18.431], [2.481, 5.004, 21.231], [9.041, 3.369, 18.567], [8.877, 6.792, 18.456], [1.489, 4.852, 17.26], [6.613, 3.253, 20.943], [10.399, 6.753, 22.328], [0.444, 2.99, 18.22], [1.635, 9.09, 15.46], [8.288, 1.552, 19.086], [0.347, 0.03, 18.193], [9.139, 3.252, 20.749], [9.14, 3.038, 14.902], [1.55, 1.49, 17.56], [7.729, 5.004, 21.232], [1.453, 8.777, 17.528], [9.142, 10.252, 20.748], [1.043, 5.004, 22.754], [5.776, 4.01, 15.414], [8.882, 10.14, 18.524], [1.042, 1.502, 22.76], [6.299, 8.505, 22.758], [6.616, 10.252, 20.94], [5.142, 3.254, 22.33], [8.21, 9.031, 14.777], [7.907, 8.48, 19.164], [6.618, 6.754, 20.946], [5.15, 10.252, 22.331], [1.366, 10.254, 20.944], [3.892, 10.25, 20.749], [10.044, 8.253, 17.758], [9.142, 6.755, 20.746], [5.847, 3.308, 12.804], [2.485, 8.504, 21.232], [2.478, 1.504, 21.233], [2.739, 1.54, 19.206], [2.681, 4.974, 18.955], [1.368, 6.755, 20.938], [2.446, 5.046, 15.169], [10.393, 3.252, 22.332], [10.321, 2.837, 13.089], [7.734, 8.504, 21.233], [1.049, 8.502, 22.755], [2.598, 8.44, 19.127], [5.264, 4.727, 18.578], [2.981, 8.041, 13.017], [1.983, 7.065, 14.641], [0.897, 1.202, 15.622], [7.864, 10.386, 16.918], [4.888, 1.016, 13.468], [2.043, 3.139, 14.498], [2.829, 3.105, 16.994], [5.108, 9.629, 10.602], [1.276, 6.544, 12.012], [2.25, 6.881, 17.049]]}, "structure_after_r2SCAN": {"cell_angstrom": [10.5, 10.5, 28.0], "elements": "Si O Si O O O O O O Si O O Si O O O Si O O O Si O O O Si O O O O O Si O Si Si Si Si Si Si O O O O O Si Si O O O Si O O Si O Si Si O O Si O Si O O O O Si O O O O O Si O O Hf O O O O O O O O Hf Hf O Hf O O Hf O O O O O O O O O Hf Hf Hf Hf Hf Hf Hf O Hf O O O O O Hf Hf Hf Hf O O O Hf O O O Hf O O O Hf O O O O O Hf Hf O O O O Hf O Hf O O O O Yb O O Yb Ce O Ce O O", "tags": "00101001100001000111111100000101000011100011011011010110011001000110111021122122111211212121211222121211122111121121221122221122221212211212122111111111111", "positions_angstrom": [[4.132, 8.754, 5.942], [2.688, 8.373, 5.24], [1.616, 0.159, 11.753], [7.721, 10.191, 6.303], [8.288, 7.066, 12.632], [3.812, 10.216, 6.55], [1.936, 1.716, 6.061], [3.174, 3.037, 12.781], [3.246, 0.25, 11.785], [5.612, 3.394, 6.654], [0.353, 2.418, 8.15], [10.269, 0.332, 6.657], [8.254, 7.881, 8.478], [9.358, 2.817, 10.355], [8.756, 3.938, 7.913], [3.432, 5.638, 8.36], [9.342, 2.672, 8.744], [-0.023, 3.867, 15.648], [9.457, 5.581, 10.798], [4.245, 2.859, 10.394], [0.552, 5.574, 10.887], [4.201, 5.274, 11.503], [7.741, 4.451, 14.022], [1.237, 6.057, 9.532], [0.407, 1.832, 6.612], [3.043, 1.366, 8.33], [9.001, 9.326, 8.46], [4.945, 4.82, 6.231], [0.233, 7.231, 5.562], [1.228, 9.229, 11.061], [9.237, 6.753, 6.0], [3.068, 7.732, 10.246], [8.638, 3.799, 6.286], [2.546, 6.866, 8.985], [3.883, 5.871, 6.805], [1.753, 7.31, 6.088], [2.09, 7.959, 11.616], [0.034, 2.755, 11.492], [5.471, 0.802, 9.172], [9.83, 2.774, 5.785], [2.514, 5.866, 5.91], [5.71, 3.415, 8.258], [10.128, 6.909, 14.898], [1.443, 0.144, 14.711], [7.04, 8.724, 6.084], [5.713, 5.948, 13.48], [0.907, 0.044, 13.203], [8.46, 1.379, 8.266], [4.25, 3.676, 11.768], [0.92, 1.456, 11.096], [4.424, 7.41, 6.83], [8.145, 6.434, 11.182], [5.634, 8.903, 5.28], [6.121, 4.42, 13.91], [7.245, 10.462, 15.196], [9.16, 6.843, 7.623], [8.917, 5.226, 5.573], [4.653, 2.163, 8.995], [5.43, 7.761, 11.495], [3.354, 1.25, 6.762], [6.888, 8.104, 7.606], [7.97, 7.536, 9.995], [7.098, 3.296, 5.989], [4.581, 2.198, 6.25], [8.854, 0.055, 7.416], [2.829, 0.996, 14.618], [5.695, 0.193, 14.871], [1.863, 7.658, 7.707], [6.787, 5.534, 11.123], [0.996, 4.076, 11.281], [5.499, 6.23, 11.867], [8.114, 7.74, 5.338], [8.595, 1.564, 22.583], [3.774, 10.346, 18.601], [7.334, 5.073, 18.871], [5.786, 1.561, 22.634], [8.596, 5.066, 22.581], [7.532, 6.504, 16.514], [0.856, 3.312, 20.822], [3.351, 8.562, 22.584], [4.565, 8.578, 18.472], [9.843, 5.464, 18.098], [8.278, 7.166, 14.606], [9.89, 10.31, 22.21], [7.863, 3.487, 16.626], [3.61, 3.182, 18.579], [3.346, 1.568, 22.579], [4.679, 6.539, 16.735], [7.224, 1.563, 21.111], [5.913, 0.228, 11.97], [3.387, 6.811, 20.625], [2.375, 10.416, 17.197], [8.602, 8.564, 22.584], [4.718, 1.58, 18.33], [8.071, 1.258, 14.606], [3.343, 5.066, 22.585], [5.785, 5.062, 22.635], [3.381, 3.319, 20.625], [6.027, 5.156, 16.948], [4.64, 6.812, 22.21], [3.57, 6.864, 18.335], [1.975, 5.064, 21.109], [8.572, 3.413, 18.475], [8.422, 6.85, 18.382], [1.007, 4.939, 17.175], [6.106, 3.313, 20.821], [9.893, 6.813, 22.206], [-0.042, 3.032, 18.132], [1.276, 9.16, 15.358], [7.806, 1.599, 18.984], [-0.127, 0.089, 18.029], [8.632, 3.311, 20.627], [8.831, 3.01, 14.859], [1.065, 1.561, 17.46], [7.223, 5.063, 21.11], [0.984, 8.838, 17.408], [8.635, 10.311, 20.626], [0.537, 5.063, 22.632], [5.447, 4.085, 15.328], [8.434, 10.189, 18.445], [0.536, 1.562, 22.638], [5.792, 8.564, 22.636], [6.11, 10.312, 20.818], [4.636, 3.313, 22.208], [7.854, 9.036, 14.667], [7.425, 8.531, 19.05], [6.111, 6.814, 20.824], [4.643, 10.311, 22.209], [0.859, 10.313, 20.822], [3.386, 10.309, 20.627], [9.611, 8.291, 17.744], [8.636, 6.814, 20.624], [5.599, 3.35, 12.742], [1.978, 8.564, 21.11], [1.972, 1.563, 21.111], [2.242, 1.601, 19.095], [2.187, 5.031, 18.867], [0.862, 6.814, 20.816], [2.096, 5.131, 15.069], [9.886, 3.311, 22.21], [10.142, 2.846, 13.077], [7.228, 8.563, 21.112], [0.543, 8.561, 22.633], [2.086, 8.522, 19.019], [4.765, 4.773, 18.464], [2.822, 8.135, 13.008], [1.68, 7.152, 14.571], [0.517, 1.269, 15.489], [7.541, 10.43, 16.788], [4.612, 1.101, 13.424], [1.752, 3.218, 14.457], [2.352, 3.181, 16.906], [5.03, 9.7, 10.628], [1.121, 6.659, 11.983], [1.829, 6.941, 16.964]]}, "run_times": ["melt and quench of 2 cells with the learned potential PET-MAD, 64 runs (155 atoms): 1,972 to 4,486 s each on 4 vCPUs (AMD EPYC, Intel Xeon).", "r²SCAN relaxation in VASP, 128 runs (155 atoms): 1,279 to 12,850 s each on 16 vCPUs (AMD EPYC, Intel Xeon).", "HSE06 single point in VASP, 4 runs (155 atoms): 1,274 to 2,523 s each on 16 vCPUs (AMD EPYC, Intel Xeon)."]}